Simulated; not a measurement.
{"formula": "SrMoO4", "space_group": "C2/m", "property": "orbital make-up of the electronic states", "method": {"name": "r²SCAN, with Löwdin's projections of the states", "program": "our DFT code", "known_error": "In our tests on 61 crystals, our DFT code and VASP agreed within 0.05 eV on a centre and 1 point on a share nine times in ten, but another choice of orbitals often changes a share by 10 to 60% of itself, and typically moves a centre by 0.1 eV, or by 0.3 for an early metal's d and 0.7 for a metal's p."}, "notes": ["Our DFT code projects the states on free atoms' orbitals, made orthogonal by Löwdin's method, and our own script averages over energy, so counts and shares are approximate.", "A shell's centre is the mean energy of the middle 80% of its filled states, over all its element's atoms, and its marks are the means around their 10% and 90% points. Its count includes its share of the bonds, so a formally empty shell has one too.", "What a shell has below the lowest energy that is counted, as in the 2s bands of N, O and F, is left out, so its count can be short.", "Energies are from the valence-band top, and states are counted down to −12 eV. A shell may have gaps between its marks, so its centre is a mean and needn't be a level. Weight in a distant band can pull a mark far out, and the centre too.", "The shares of the highest filled and the lowest empty state are means over any states that are degenerate with them. Those within 0.3 eV can differ, since a flatter band nearby can outweigh that state.", "The rest of the states lies in shells that aren't named, such as most elements' outer s, or in no orbital, as between the atoms. Most metals' empty p shells aren't projected on, so their neighbours' counts and shares take in part of that weight.", "The empty d shell of Sr is projected on for the shares, and not for the counts.", "The d shell of Sr is wide enough to take in part of the neighbours' states, so its weight in the filled states can be too high.", "The remaining notes are on the crystal's structure and ground state.", "In a wide-gap oxide of Ti, V, Nb, Ta, Mo or W, the gap in r²SCAN is typically 0 to 15% below the measured edge of absorption, by our tests."], "values": {"filled_shells": {"Mo 4d": {"electrons_per_atom": 3.4, "centre_eV": -3.2, "lower_mark_eV": -3.6, "upper_mark_eV": -2.8}, "O 2p": {"electrons_per_atom": 4.9, "centre_eV": -1.5, "lower_mark_eV": -3.4, "upper_mark_eV": -0.2}}, "shares_within_0.3_eV_of_the_valence_band_top_percent": {"O 2p": 98, "Sr 4d": 1, "the rest": 1}, "shares_within_0.3_eV_of_the_conduction_band_bottom_percent": {"Mo 4d": 54, "O 2p": 30, "Sr 4d": 11, "the rest": 5}, "shares_of_the_highest_filled_state_percent": {"O 2p": 99, "the rest": 1}, "shares_of_the_lowest_empty_state_percent": {"Mo 4d": 54, "O 2p": 23, "Sr 4d": 20, "the rest": 3}}, "structure": {"cell": {"a": 11.4, "b": 10.529, "c": 7.698, "beta": 99.73}, "sites": [["Sr", "4g", 0, 0.1948, 0], ["Sr", "4i", 0.2219, 0, 0.3614], ["Mo", "4h", 0, 0.2468, 0.5], ["Mo", "4i", 0.266, 0, 0.8927], ["O", "4i", 0.146, 0, 0.0224], ["O", "4i", 0.2045, 0, 0.6688], ["O", "8j", 0.0502, 0.1551, 0.3308], ["O", "8j", 0.1171, 0.3418, 0.6035], ["O", "8j", 0.1485, 0.3631, 0.055]], "relaxed_in": "r²SCAN", "starting_structure": "a guess, made by putting other elements into another crystal's structure, and relaxing or resizing it with learned potentials"}, "ground_state": {"method": "r²SCAN", "program": "our DFT code", "energy_above_hull_meV_per_atom": 100, "magnetic_order": "none"}, "notes_on_the_results": {"notes": ["The remaining notes are on the crystal's structure and ground state.", "The crystal lies 100 meV per atom above another structure of this formula, one from the Materials Project in space group I4_1/a."]}, "run_times": {"this_property": ["Our DFT code, r²SCAN single point with density of states, 2 runs (24 atoms, 4×4×4 k-mesh, 8×8×8 k-mesh for the density of states): 62 to 72 s each on 16 vCPUs (AMD EPYC).", "Of these, the runs added for the analysis of the shells (methods run: r²SCAN) used 17 vCPU-minutes.", "Of these, the runs added for the analysis of the band edges (methods run: r²SCAN) used 19 vCPU-minutes.", "A calculation may also rest on runs that weren't added for it."]}}